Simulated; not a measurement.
{"formula": "KNpTe2", "space_group": "R-3m", "property": "refractive index and optical absorption", "method": {"name": "r²SCAN+rVV10 by independent particles, moved to HSE06's gap, without excitons, local fields, phonons or spin–orbit coupling", "program": "dft", "known_error": "In our test on PbTe, whose gap spin–orbit coupling nearly closes, this method falsely made it a solar cell of 28% efficiency."}, "notes": ["Spin–orbit coupling, which is left out, splits a partly filled f shell, and may change the gap and this spectrum markedly.", "The onsets share the error of HSE06's gap. We have no test on such magnets, and in our tests on four magnetic dioxides of actinides HSE06 missed the measured gap by 0.3 eV on average.", "Coordinates of k are in the reciprocal axes of the conventional cell.", "The remaining notes are on the crystal's structure and ground state.", "A partly filled 5f shell has several states in r²SCAN, and a calculation can end in one that is up to 0.1 eV per atom above the lowest, with another gap and another ranking of the magnetic orders.", "The ground state's moments on neptunium are the spins alone, without the orbital moments that spin–orbit coupling brings. The real moments on neptunium, and their order, may be quite different, or they may vanish.", "The ground state's two gaps alone don't show whether spin–orbit coupling has inverted the bands.", "With moments on an open 5f shell, the gap in r²SCAN+rVV10 was typically one to two thirds of HSE06's in our tests, both without spin–orbit coupling, which may narrow them.", "With spin–orbit coupling a gap in r²SCAN+rVV10 is usually too narrow, unless the bands are inverted, so it needn't be nearer the real one than the gap without.", "r²SCAN+rVV10 can choose the wrong magnetic order, or give one to a crystal that really has none."], "caution": "Some of these results are doubtful; see the notes after them.", "structure": {"cell": {"a": 4.583, "c": 24.282}, "sites": [["K", "3a", 0, 0, 0], ["Np", "3b", 0, 0, 0.5], ["Te", "6c", 0, 0, 0.239]], "relaxed_in": "r²SCAN+rVV10", "starting_structure": "a calculated one from the Alexandria database"}, "values": {"refractive_index_at_long_wavelengths": 2.54, "electronic_permittivity": 6.47, "refractive_index_at_589_nm": 3.12, "refractive_index_at_589_nm_by_polarisation": {"across c": 3.4, "along c": 2.52}, "birefringence_at_long_wavelengths": 0.401, "birefringence_at_589_nm": 1.165, "abbe_number": null, "onset_of_direct_absorption_at_1_per_μm_eV": 1.75, "onset_above_band_gap_eV": 0.56, "onset_of_direct_absorption_at_10_per_μm_eV": 2.06, "direct_absorption_at_589_nm_per_μm": 13, "efficiency_of_an_ideal_solar_cell_0.5_μm_thick_by_direct_absorption_percent": 16.8}, "ground_state": {"method": "r²SCAN+rVV10", "program": "dft", "energy_above_hull_meV_per_atom": 0, "magnetic_order": "ferromagnetic", "kind_of_order_is_decided_in_this_method": false}, "notes_on_the_results": {"notes": ["Spin–orbit coupling takes much of r²SCAN+rVV10's gap, so this spectrum, which lacks it, may be far from the real one.", "Every transition is moved up by 0.85 eV, which makes the least direct gap 1.73 eV, as in HSE06. The band gap in HSE06 is 1.18 eV, and without phonons nothing is absorbed between the two.", "The transition across r²SCAN+rVV10's least direct gap, at the zone-boundary point k = (0, 0.5, 1), is allowed: its Kane energy 2|p|²/m is 1.51 eV, as a mean over polarisations (2.3 across c and 0.00 along c).", "Some polarisation reaches 1 per μm at 1.73 eV, and at 2.16 eV all of them do, a spread of 0.43 eV. By axis, it is first reached at 1.73 eV across c and 1.93 eV along c.", "Up to 9 eV, the mean ε₂, smoothed by 0.1 eV, has 5 peaks, of which the lowest in energy and the most prominent are 4.1 at 2.2 eV, 6.4 at 4.0 eV, 6.4 at 4.6 eV and 8.3 at 7.3 eV.", "Light of 589 nm lies above the direct gap, so the index there is the real part of a complex one, which we haven't tested and which can change fast with the wavelength. The mean index doesn't rise from 656 nm to 486, where it is 3.11 and 2.64, so it has no Abbe number.", "The mean indices, the absorption, its onsets and the efficiency are from n and k averaged over the three principal polarisations, whose permittivities are the eigenvalues of the complex tensor. The electronic permittivity is the mean of those eigenvalues in the static limit, and so needn't be the mean index squared. At 589 nm the three polarisations have indices of 2.57, 3.09 and 3.69, and coefficients 4πk/λ of 2.0, 8.5 and 28 per μm. The principal polarisations aren't all linear here, so their indices differ from those of linear ones, which give the birefringence. The calculated state has less symmetry than the space group, so the principal polarisations aren't those that the space group singles out, and this spectrum is that of one domain. A figure across c is from ε averaged over that plane. The onsets that are given for single polarisations are for linear ones, which needn't be these. Where the polarisations differ much, a real film or powder can be far from their mean, depending on its grains' size and orientation.", "Sunlight (AM1.5G) offers 40.8 mA/cm² above the band gap of 1.18 eV, of which a film 500 nm thick on a mirror, with no reflection at its front, absorbs 20.9 by direct transitions. With only the radiative loss of a perfect absorber with that gap, a film's efficiency would be 16.8%. With so indirect a gap a real film also absorbs with a phonon's help, as silicon does, and could be far more efficient.", "In a magnet one shift for all transitions is crude, and those within an ion's own shell, which colour many such crystals, are missing. Its magnetic order, with its orbitals, has less symmetry than the given structure, and so adds to any difference between polarisations. Domains, or warmth, would average that part out. With Np, spin–orbit coupling could lower the edge by anything from almost nothing to about 1.2 eV, and no value from this spectrum is corrected for that. If p, d or f levels of Np and Te form a band edge, spin–orbit coupling mixes them, which can shrink the spread between polarisations. r²SCAN+rVV10 misplaces the f levels of Np, so the transitions from or to them are unreliable.", "The order of its orbitals, or a slight distortion, splits polarisations that the given structure makes alike, so the spread of the onsets is unsure, and the birefringence may owe something to that order.", "The remaining notes are on the crystal's structure and ground state.", "The magnetic order is undecided, since the lowest states are too close to rank with confidence.", "The gap depends on the order: in r²SCAN+rVV10 and on the same k-points, another state, with opposed spins and no net moment, has a gap that is 0.16 eV wider.", "A distortion to a lower symmetry strains the crystal by up to 0.4%, which is averaged out in the structure that is given.", "The magnetic order is in doubt, since the runs that ranked the orders may have filled the orbitals differently."]}, "run_times": {"this_property": ["HSE06 single point with band energies, 2 runs (4 atoms, 64 k-points, bands at 6 k-points, spin-polarised): 2.7 to 5.6 min each on 16 vCPUs (Intel Xeon).", "PBEsol+U single point, 3 runs (4 atoms, 24 k-points, spin-polarised): 5 to 49 s each on 4 vCPUs (Intel Xeon), summing to 72 s.", "PBEsol+U search for the lowest filling of the orbitals (4 atoms, 24 k-points, spin-polarised, light settings): 45 s on 4 vCPUs (Intel Xeon).", "r²SCAN+rVV10 single point with independent-particle optics, 2 runs (4 atoms, 256 k-points, spin-polarised): 2.7 min (1 k-point for the optics, 20 empty bands) and 23 min (38 empty bands, k·p interpolation between the k-points) on 4 vCPUs (Intel Xeon).", "Together these used 4.0 vCPU-hours."]}}